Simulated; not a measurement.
{"formula": "Ca2Pd6As", "space_group": "C2/m", "property": "Bader charges", "method": {"name": "r²SCAN, with Bader's analysis of the density", "program": "our DFT code", "known_error": "In our tests on over 100 crystals, our DFT code's and VASP's mean charges of an element differed by 0.01 e in the median, and by about 0.3 e at most, in perchlorates, where our DFT code's match a calculation with all the electrons."}, "notes": ["Sites are numbered by element in the order of the structure's list, and are given only where an element's atoms differ by 0.05 e or more.", "A Bader charge is not an oxidation state: in a salt it's usually smaller, and in an alloy it also counts how the atoms share the space.", "Our own script averages the atoms' charges, and gives any maximum of the density on a bond between two like atoms of a non-metal or metalloid to those atoms.", "Electrons between the atoms, as in an electride, count as an atom's unless the density has a maximum there."], "structure": {"cell": {"a": 9.865, "b": 5.661, "c": 6.014, "beta": 105.14}, "sites": [["Ca", "4i", 0.3605, 0, 0.1653], ["Pd", "4i", 0.1197, 0, 0.6947], ["Pd", "8j", 0.1379, 0.257, 0.3097], ["As", "2a", 0, 0, 0]], "relaxed_in": "r²SCAN", "starting_structure": "a calculated one from the Alexandria database"}, "values": {"mean_charges_e": {"Ca": 1.4, "Pd": -0.46, "As": -0.03}, "charges_of_unlike_sites_e": {"Pd1": -0.42, "Pd2": -0.48}, "mean_basin_volumes_Å3": {"Ca": 13.0, "Pd": 19.9, "As": 16.6}}, "ground_state": {"method": "r²SCAN", "program": "our DFT code", "energy_above_hull_meV_per_atom": 60, "magnetic_order": "none"}, "notes_on_the_results": {"notes": ["The remaining notes are on the crystal's structure and ground state.", "The crystal lies 60 meV per atom above another structure of this formula, one built by analogy with a form of Ca₂Pd₆Si, in space group R-3m."]}, "run_times": {"this_property": ["Our DFT code, r²SCAN single point with Bader charges (9 atoms, 560 k-points): 16 s on 16 vCPUs (AMD EPYC)."]}}